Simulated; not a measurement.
{"formula": "Sc3MgO", "space_group": "Cm", "property": "optical response and colour of a metal", "method": {"name": "r²SCAN", "program": "dft", "known_error": "In our tests on 21 metals, its reflectance near 633 nm missed the measured one by 4 percentage points in the median, but by 19 to 28 in copper, TiN and AuAl₂, and in an earlier test by 38 in VN."}, "notes": ["The spectrum is that of independent particles, without local fields or spin–orbit coupling. The free electrons' damping isn't calculated, but taken as 0.1 eV. The transitions between bands are smeared by 0.1 eV, and their lifetimes, which would smooth peaks and dips, are left out.", "A reflectance is a flat surface's at normal incidence, and the colour is that of its mirror reflection in daylight. They and ε are means over polarisations. The film is free-standing and has that mean ε, and the sunlight is AM1.5G. The sphere is far smaller than the wavelength, and a value for a range is a mean over photon energy.", "The lowest plasmon is taken as the first energy at which ε₁ rises through zero with an ε₂ under 2, or under 5 if that zero is sharp. The strongest peak of energy loss can lie far higher. Over 8 eV ε₁ often grazes zero, so the plasmon can be many eV wide, and another zero could have counted. Its energy hasn't been tested against measurement."], "structure": {"cell": {"a": 11.075, "b": 6.391, "c": 5.565, "beta": 110.06}, "sites": [["Sc", "2a", 0, 0, 0], ["Sc", "2a", 0.2572, 0, 0.5467], ["Sc", "4b", 0.0035, 0.2358, 0.4993], ["Sc", "4b", 0.2499, 0.2462, 0.0195], ["Mg", "2a", 0.5034, 0, 0.0073], ["Mg", "2a", 0.7485, 0, 0.5108], ["O", "2a", 0.1273, 0, 0.7744], ["O", "2a", 0.8742, 0, 0.2215]], "relaxed_in": "r²SCAN", "starting_structure": "a calculated one from the Alexandria database"}, "values": {"unscreened_plasma_energy_of_free_electrons_eV": 1.79, "least_unscreened_plasma_energy_over_polarisations_eV": 1.45, "polarisation_of_plasmon_and_onset": "in the direction in which the crystal conducts best", "lowest_plasmon_eV": 9.35, "interband_onset_eV": null, "reflectance_percent": {"450 nm": 46, "550 nm": 51, "633 nm": 54, "650 nm": 54}, "permittivity_at_633_nm": {"ε1": -3.0, "ε2": 15}, "interband_ε2": {"0.5 eV": 49, "0.75 eV": 40, "1 eV": 31, "1.25 eV": 28, "1.5 eV": 22, "2 eV": 15, "3 eV": 8.0, "5 eV": 6.0}, "plasmonic_quality_−ε1/ε2_at_633_nm": 0.2, "colour_CIELAB": {"L*": 77, "a*": 1, "b*": 5, "C*": 5}, "sunlight_absorbed_by_an_opaque_piece_percent": 46, "daylight_through_a_10_nm_film_percent": 34, "width_of_hyperbolic_range_eV": 0.0, "absorption_of_a_small_sphere_in_water_um2_per_um3": {"400 to 700 nm": 25, "700 to 1350 nm": 6.0}, "mean_interband_ε2_from_800_to_2500_nm": 32}, "ground_state": {"method": "r²SCAN", "program": "dft", "energy_above_hull_meV_per_atom": 81, "magnetic_order": "none"}, "notes_on_the_results": {"notes": ["The free electrons' plasma energy is 1.79 eV (2.2 perpendicular to the ab plane, 1.7 along a and 1.5 along b). The plasmon is given for light polarised in the direction in which the crystal conducts best. That polarisation's ε₁ first rises through zero at 0.27 eV, but with an ε₂ of 87 that is too damped to count as a plasmon. The lowest zero that is sharp, or has little loss, is the plasmon at 9.35 eV.", "For light polarised in the direction in which the crystal conducts best, the ε₂ of the transitions between bands is already over 1 at 0.3 eV, the lowest energy that is looked at, so no onset is given. A clear window, in which it stays under 1 just above the plasmon, is looked for only where the plasmon lies under 5 eV.", "At 633 nm, depending on the polarisation, the reflectance runs from 52 to 54%, a contrast of 2 points.", "The absorption of a small sphere of it in water has no strong, clear peak between 0.5 and 5 eV, but rises to 68 μm² per μm³ by 5 eV. The sphere's plasmon needs ε₁ near −3.5 and a small ε₂.", "From 4.24 eV to 5.26 eV, ε₁ is negative for one polarisation and positive for another, and that is the widest of several such stretches. But to count as hyperbolic it has to be larger in size than ε₂ in both, and no such range is 0.05 eV wide. Within that stretch it comes nearest at 4.75 eV, where ε is −0.49 + 5.3i at 25° from a and 0.49 + 5.8i at 45° from c.", "The remaining notes are on the crystal's structure and ground state.", "The crystal lies 81 meV per atom above another structure of this formula, one from OQMD in space group Pm-3m."]}, "run_times": {"this_property": ["r²SCAN single point with independent-particle optics (10 atoms, 324 k-points, 162-point k-mesh for the optics, 135 bands, k·p interpolation between the k-points): 3.4 min on 4 vCPUs (Intel Xeon)."]}}